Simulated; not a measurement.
{"formula": "Li2MoO4", "space_group": "R-3", "property": "the electronic and static permittivities, Born charges and optical vibrations at Γ", "method": {"name": "the dielectric response, starting from the crystal as relaxed in r²SCAN+D4", "program": "our DFT code", "run_in": "r²SCAN+D4", "as_run": ["Our DFT code calculated the response to a field by perturbation theory in r²SCAN, and the vibrations at Γ from displacements in r²SCAN+D4, for the relaxed crystal."], "by_quantity": ["birefringence: r²SCAN, of the electrons alone, at long wavelengths; in size", "electronic permittivity: r²SCAN", "refractive index: r²SCAN, of the electrons alone, at long wavelengths"], "in_general": "Perturbation theory gives the electronic permittivity and, except in most magnets, the Born charges. Where it can't take the ground state's functional, another stands in. Harmonic vibrations give the ions' part. Against measurements, r²SCAN's electronic permittivity was typically 5% off (HSE06's 2%), at worst 31% high or 66% low, and the top frequency 3%. Across 120 crystals, r²SCAN's static permittivity was typically 4% off below 20, and 21% above. Our DFT code gives the electrons' response and force constants. A repeat uses VASP. Our own scripts take slopes where runs give only forces or Berry phases, impose symmetry and sum rules, find the modes, and apply Gonze and Lee's formulas."}, "notes": ["Our DFT code calculated the response to a field by perturbation theory in r²SCAN, and the vibrations at Γ from displacements in r²SCAN+D4, for the relaxed crystal."], "values": {"electronic_permittivity": "2.8 (in r²SCAN)", "static_permittivity": 5.2, "refractive_index": "1.674 (in r²SCAN)", "birefringence": "0.003 (in r²SCAN)", "lowest_optical_vibration_at_Γ_in_cm⁻¹": 54, "highest_vibration_at_Γ_without_the_longitudinal_shift_in_cm⁻¹": 932, "highest_vibration_at_Γ_with_the_longitudinal_shift_in_cm⁻¹": 942}, "structure": {"cell": {"a": 14.25, "c": 9.507}, "sites": [["Li", "18f", 0.0194, 0.2116, 0.414], ["Li", "18f", 0.0236, 0.2141, 0.0848], ["Mo", "18f", 0.0198, 0.2153, 0.7493], ["O", "18f", 0.0013, 0.3286, 0.7481], ["O", "18f", 0.0881, 0.214, 0.5947], ["O", "18f", 0.0902, 0.2154, 0.9032], ["O", "18f", 0.0983, 0.2084, 0.2499]], "relaxed_in": "r²SCAN+D4", "starting_structure": "a measured one from the Crystallography Open Database"}, "notes_on_the_results": {"notes": ["Electronic permittivity ε∞, with the ions held: 2.80 in the plane of a and b and 2.81 along c, with a mean of 2.80. Well below the gap and above the vibrations, the mean gives a refractive index of 1.674, and the birefringence is 0.003, with the higher index for a field along c.", "Born charges in e, as means over directions, with their range over an element's sites: Li +1.16 to +1.17, Mo +3.69, O −1.52 to −1.48.", "Static permittivity, with the ions free and the cell held: 5.18 in the plane of a and b and 5.39 along c, with a mean of 5.25. Of the 2.45 that the ions add to the mean, 0.44 comes from the vibration at 450 cm⁻¹ (kinetic energy 63% Li and 36% O), 0.39 from that at 836 cm⁻¹ (80% O and 20% Mo) and 0.21 from that at 423 cm⁻¹ (69% Li and 30% O). The lowest vibration that adds 0.1 or more is at 309 cm⁻¹ (64% O, 25% Li and 11% Mo), and adds 0.14. The polar vibrations' mean frequency, weighted by what each adds and taken over inverse squares, is 365 cm⁻¹. That leaves out those under 136 cm⁻¹, which together add only 0.04.", "Optical vibrations at Γ, without the longitudinal shift, run from 54 to 932 cm⁻¹, and number 123. The lowest one's kinetic energy is 49% Mo and 46% O, and the highest one's 97% O. With the field that a long polar wave brings, the highest frequency in any direction is 942 cm⁻¹, and that vibration's kinetic energy is 81% O and 16% Mo."]}, "run_times": {"this_calculation": ["Our DFT code, r²SCAN+D4 finite-difference Γ-point phonons with their ground state (42 atoms, 3×3×3 k-mesh): 9.0 min on 16 vCPUs (Intel Xeon).", "Our DFT code, r²SCAN DFPT permittivity and Born charges with their ground state (42 atoms, 3×3×3 k-mesh, 3×3×3 k-mesh for the density and further k-points of its own for the field's response): 21 s on 16 vCPUs (Intel Xeon).", "Together these used 2.5 vCPU-hours."]}}